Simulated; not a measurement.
{"formula": "NaSi", "space_group": "C2/c", "property": "band gap", "method": {"name": "HSE06, without phonons or spin–orbit coupling, but for the values that name the coupling", "program": "dft", "known_error": "In our tests on 150 semiconductors to which it gave 1 to 4 eV, HSE06 missed the measured gap by 0.3 eV on average, and was up to about 1 eV too narrow in ionic ones."}, "notes": ["HSE06's band edges were sought on its k-mesh, at points where the ground state's bands lie at or near their edges, and where its own levels pointed to a narrower gap. So a place that symmetry doesn't fix is usually taken from those bands, and is only rough.", "Coordinates of k are in the reciprocal axes of the conventional cell."], "structure": {"cell": {"a": 12.096, "b": 6.43, "c": 11.062, "beta": 118.26}, "sites": [["Na", "8f", 0.1348, 0.0907, 0.4563], ["Na", "8f", 0.1455, 0.3358, 0.1439], ["Si", "8f", 0.0644, 0.1973, 0.6912], ["Si", "8f", 0.0951, 0.4557, 0.8583]], "relaxed_in": "r²SCAN", "starting_structure": "a measured one from the Crystallography Open Database"}, "values": {"band_gap_eV": 1.68, "gap_type": "indirect", "valence_top_at": "near k = (0.25, 0.5, −0.25)", "conduction_bottom_at": "zone-boundary point k = (1, 0, 0)", "least_direct_gap_eV": 1.77, "least_direct_gap_at": "near k = (0.56, 0.51, −0.34)", "band_gap_with_spin_orbit_eV": 1.67}, "ground_state": {"method": "r²SCAN", "program": "dft", "energy_above_hull_meV_per_atom": 0, "band_gap_eV": 1.5, "magnetic_order": "none"}, "notes_on_the_results": {"notes": ["The gap with spin–orbit coupling is HSE06's, less the 0.01 eV that the coupling takes from the gap in r²SCAN on this structure."]}, "run_times": {"this_property": ["HSE06 single point with band energies (16 atoms, 60 k-points, bands at 7 k-points): 31 s on 32 vCPUs (AMD EPYC).", "r²SCAN+SOC single point with band energies (16 atoms, 24 k-points, with a search for the band edges over many further k-points): 11 s on 16 vCPUs (AMD EPYC).", "Together these used 19 vCPU-minutes.", "Of these, the runs added for a study of the band edges with spin–orbit coupling (methods run: r²SCAN+SOC) used 2.9 vCPU-minutes.", "A calculation may also rest on runs that weren't added for it."]}}